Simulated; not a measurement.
{"formula": "SrY2PdO5", "space_group": "P4/mbm", "property": "electronic permittivity and Born charges", "method": {"name": "HSE06 perturbation theory, with the ions held, on the structure from r²SCAN", "program": "dft", "known_error": "In our tests of HSE06 on 19 crystals without moments, the electronic permittivity was typically 2% from the measured one, and at worst 35% too low."}, "notes": ["The indices and the reflectance, at normal incidence, hold well below the gap and above the vibrations, and the polarisability is by Clausius and Mossotti's relation. A single permittivity is a mean over directions, and the single index and the reflectance follow from the mean electronic permittivity. The principal indices are listed lowest first, and the birefringence is their spread.", "Tensors have x along a and y in the plane of a and b, and a Born tensor is that of the atom at its site's listed position, with a row for each direction of the field. An element's sites are numbered in the structure's order.", "The structure's stability wasn't tested in HSE06.", "The remaining notes are on the crystal's structure and ground state.", "In our tests on compounds of Rh, Ir, Pd, Pt or Au with oxygen or a halogen, the gap in r²SCAN was typically 30 to 50% narrower than HSE06's, which may itself be too wide."], "structure": {"cell": {"a": 6.458, "c": 5.795}, "sites": [["Sr", "2a", 0, 0, 0], ["Y", "4h", 0.173, 0.673, 0.5], ["Pd", "2d", 0, 0.5, 0], ["O", "2b", 0, 0, 0.5], ["O", "8k", 0.3556, 0.8556, 0.2542]], "relaxed_in": "r²SCAN", "starting_structure": "a calculated one from the Alexandria database"}, "values": {"electronic_permittivity": 4.47, "refractive_index": 2.11, "principal_refractive_indices": [2.081, 2.081, 2.179], "birefringence": 0.098, "reflectance_below_the_gap": 0.128, "electronic_polarisability_Å3_per_formula_unit": 15.5, "electronic_permittivity_tensor": [[4.33, 0, 0], [0, 4.33, 0], [0, 0, 4.75]], "born_charges_e": [{"site": "Sr", "mean": 2.67, "tensor": [[2.72, -0.05, 0], [0.05, 2.72, 0], [0, 0, 2.57]]}, {"site": "Y", "mean": 4.02, "tensor": [[4.05, 0.42, 0], [0.42, 4.05, 0], [0, 0, 3.96]]}, {"site": "Pd", "mean": 1.19, "tensor": [[0.51, -1.01, 0], [-1.01, 0.51, 0], [0, 0, 2.56]]}, {"site": "O1", "mean": -2.57, "tensor": [[-2.87, 0.32, 0], [-0.32, -2.87, 0], [0, 0, -1.97]]}, {"site": "O2", "mean": -2.33, "tensor": [[-2.11, -0.39, 0.45], [-0.39, -2.11, 0.45], [0.64, 0.64, -2.77]]}]}, "ground_state": {"method": "r²SCAN", "program": "dft", "energy_above_hull_meV_per_atom": 56, "magnetic_order": "none"}, "run_times": {"this_property": ["HSE06 single point (18 atoms, 3×3×3 k-mesh): 21 s on 16 vCPUs (Intel Xeon).", "HSE06 DFPT permittivity and Born charges with their ground state (18 atoms, 3×3×3 k-mesh, further k-points of its own for the field's response): 81 s on 16 vCPUs (Intel Xeon).", "Together these used 27 vCPU-minutes."]}}